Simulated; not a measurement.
{"series": "Reductive elimination of H–X from AlH2X, in the gas", "what_changes": "the ligand X", "about": "These values are gathered from the members' own records, and the series may have further members that aren't given here. A pair of members is compared in the methods that have both. The methods disagree on it if two put it in opposite orders, each by more than any stated margin, and it's otherwise too close to tell if one is within that margin. Signs are counted likewise. A percentage is null where the mean size is within the margin. Agreement between methods doesn't show that they're right.", "quantities": [{"quantity": "the reaction's enthalpy at 298 K, in kJ/mol", "methods_and_checks": ["Single points, in Gaussian bases, on PBE0-D3(BJ) structures, with shared vibrational and spin–orbit terms. CCSD(T) is in a triple-zeta basis, with MP2's correction to quadruple zeta. A member may never have been made. The check that follows covers only the members that are marked as within it. On 16 measured enthalpies of reductive elimination (of H2, CH4, SiH4 or a halogen, mostly from groups 13 and 14), ωB97M-V is off by a mean of 11 kJ/mol (3.7%), and passes the marks that were set beforehand."], "members": [{"member": "AlH3 (X = H)", "ωB97M-V": 120.3, "PBE0-D3(BJ)": 128.7, "r²SCAN-D4": 139.4, "ωB97M(2)": 122.6, "CCSD(T)": 119.6}, {"member": "AlH2Me (X = Me)", "ωB97M-V": 107.8, "PBE0-D3(BJ)": 115.6, "r²SCAN-D4": 130.0, "ωB97M(2)": 107.8, "CCSD(T)": 106.0}, {"member": "AlH2Et (X = Et)", "ωB97M-V": 98.8, "PBE0-D3(BJ)": 106.8, "r²SCAN-D4": 120.9, "ωB97M(2)": 98.8, "CCSD(T)": 97.1}, {"member": "AlH2(nPr) (X = nPr, propyl)", "ωB97M-V": 101.6, "PBE0-D3(BJ)": 109.6, "r²SCAN-D4": 123.6, "ωB97M(2)": 101.4, "CCSD(T)": 99.6}, {"member": "AlH2(iPr) (X = iPr, isopropyl)", "ωB97M-V": 89.5, "PBE0-D3(BJ)": 97.7, "r²SCAN-D4": 111.3, "ωB97M(2)": 89.6, "CCSD(T)": 88.0}, {"member": "AlH2(iBu) (X = iBu, isobutyl)", "ωB97M-V": 102.1, "PBE0-D3(BJ)": 110.4, "r²SCAN-D4": 124.0, "ωB97M(2)": 101.7, "CCSD(T)": 100.0}, {"member": "AlH2(tBu) (X = tBu, tert-butyl)", "ωB97M-V": 84.7, "PBE0-D3(BJ)": 93.4, "r²SCAN-D4": 107.0, "ωB97M(2)": 84.9, "CCSD(T)": 83.0}, {"member": "AlH2(CF3) (X = CF3, trifluoromethyl)", "ωB97M-V": 90.5, "PBE0-D3(BJ)": 93.2, "r²SCAN-D4": 112.1, "ωB97M(2)": 89.3, "CCSD(T)": 84.8}, {"member": "AlH2(vinyl) (X = vinyl, vinyl)", "ωB97M-V": 120.2, "PBE0-D3(BJ)": 128.5, "r²SCAN-D4": 144.1, "ωB97M(2)": 122.0, "CCSD(T)": 119.7}, {"member": "AlH2Ph (X = Ph)", "ωB97M-V": 117.8, "PBE0-D3(BJ)": 126.7, "r²SCAN-D4": 141.9, "ωB97M(2)": 121.5, "CCSD(T)": 119.7}, {"member": "AlH2(SiH3) (X = SiH3, silyl)", "ωB97M-V": 102.1, "PBE0-D3(BJ)": 126.4, "r²SCAN-D4": 134.5, "ωB97M(2)": 103.6, "CCSD(T)": 107.3}, {"member": "AlH2(SiMe3) (X = SiMe3, trimethylsilyl)", "ωB97M-V": 84.7, "PBE0-D3(BJ)": 109.4, "r²SCAN-D4": 116.0, "ωB97M(2)": 87.0, "CCSD(T)": 91.1}, {"member": "AlH2F (X = F)", "ωB97M-V": 294.7, "PBE0-D3(BJ)": 294.6, "r²SCAN-D4": 321.4, "ωB97M(2)": 296.2, "CCSD(T)": 297.0}, {"member": "AlH2Cl (X = Cl)", "ωB97M-V": 270.7, "PBE0-D3(BJ)": 277.1, "r²SCAN-D4": 297.4, "ωB97M(2)": 271.7, "CCSD(T)": 271.1}, {"member": "AlH2Br (X = Br)", "ωB97M-V": 269.1, "PBE0-D3(BJ)": 278.0, "r²SCAN-D4": 296.1, "ωB97M(2)": 272.8, "CCSD(T)": 270.7}, {"member": "AlH2I (X = I)", "ωB97M-V": 256.1, "PBE0-D3(BJ)": 268.3, "r²SCAN-D4": 283.8, "ωB97M(2)": 260.9, "CCSD(T)": 258.5}, {"member": "AlH2(NCO) (X = NCO, isocyanato)", "ωB97M-V": 255.0, "PBE0-D3(BJ)": 259.4, "r²SCAN-D4": 279.4, "ωB97M(2)": 257.8, "CCSD(T)": 257.4}, {"member": "AlH2(NH2) (X = NH2, amido)", "note": "The DFT code warned of the saddle in ωB97M-V (changed spin), so that method's value is less sure. Its own record has more doubts.", "ωB97M-V": 209.9, "PBE0-D3(BJ)": 213.7, "r²SCAN-D4": 235.3, "ωB97M(2)": 211.6, "CCSD(T)": 211.2}, {"member": "AlH2(NHMe) (X = NHMe, methylamido)", "note": "The DFT code warned of the saddle in ωB97M-V (changed spin), so that method's value is less sure. Its own record has more doubts.", "ωB97M-V": 210.0, "PBE0-D3(BJ)": 214.8, "r²SCAN-D4": 236.5, "ωB97M(2)": 212.4, "CCSD(T)": 212.3}, {"member": "AlH2(NHtBu) (X = NHtBu, tert-butylamido)", "ωB97M-V": 207.4, "PBE0-D3(BJ)": 212.4, "r²SCAN-D4": 233.6, "ωB97M(2)": 209.8, "CCSD(T)": 209.8}, {"member": "AlH2(NMe2) (X = NMe2, dimethylamido)", "note": "The DFT code warned of the saddle in ωB97M-V (changed spin), so that method's value is less sure. Its own record has more doubts.", "ωB97M-V": 208.8, "PBE0-D3(BJ)": 214.3, "r²SCAN-D4": 235.8, "ωB97M(2)": 211.9, "CCSD(T)": 212.0}, {"member": "AlH2(NEtMe) (X = NEtMe, ethylmethylamido)", "note": "The DFT code warned of the saddle in ωB97M-V (changed spin), so that method's value is less sure. Its own record has more doubts.", "ωB97M-V": 205.2, "PBE0-D3(BJ)": 210.7, "r²SCAN-D4": 231.5, "ωB97M(2)": 208.4, "CCSD(T)": 208.8}, {"member": "AlH2(NEt2) (X = NEt2, diethylamido)", "note": "The DFT code warned of the saddle in ωB97M-V (changed spin), so that method's value is less sure. Its own record has more doubts.", "ωB97M-V": 201.7, "PBE0-D3(BJ)": 207.0, "r²SCAN-D4": 227.5, "ωB97M(2)": 204.8, "CCSD(T)": 205.5}, {"member": "AlH2(NiPr2) (X = NiPr2, diisopropylamido)", "note": "The DFT code warned of the saddle in ωB97M-V (changed spin), so that method's value is less sure. Its own record has more doubts.", "ωB97M-V": 197.2, "PBE0-D3(BJ)": 202.4, "r²SCAN-D4": 222.2, "ωB97M(2)": 199.6, "CCSD(T)": 200.0}, {"member": "AlH2(hmds) (X = hmds, bis(trimethylsilyl)amido)", "ωB97M-V": 209.4, "PBE0-D3(BJ)": 215.1, "r²SCAN-D4": 233.5, "ωB97M(2)": 210.6, "CCSD(T)": 211.6}, {"member": "AlH2(OH) (X = OH, hydroxo)", "ωB97M-V": 248.4, "PBE0-D3(BJ)": 249.7, "r²SCAN-D4": 274.9, "ωB97M(2)": 250.2, "CCSD(T)": 249.9}, {"member": "AlH2(OMe) (X = OMe, methoxo)", "ωB97M-V": 247.7, "PBE0-D3(BJ)": 249.6, "r²SCAN-D4": 274.3, "ωB97M(2)": 249.7, "CCSD(T)": 250.0}, {"member": "AlH2(OEt) (X = OEt, ethoxo)", "ωB97M-V": 248.3, "PBE0-D3(BJ)": 250.4, "r²SCAN-D4": 274.9, "ωB97M(2)": 250.5, "CCSD(T)": 251.1}, {"member": "AlH2(OiPr) (X = OiPr, isopropoxo)", "ωB97M-V": 248.6, "PBE0-D3(BJ)": 250.6, "r²SCAN-D4": 274.9, "ωB97M(2)": 251.1, "CCSD(T)": 251.7}, {"member": "AlH2(OtBu) (X = OtBu, tert-butoxo)", "ωB97M-V": 247.2, "PBE0-D3(BJ)": 249.1, "r²SCAN-D4": 273.1, "ωB97M(2)": 249.0, "CCSD(T)": 249.8}, {"member": "AlH2(OSiMe3) (X = OSiMe3, trimethylsiloxo)", "ωB97M-V": 269.8, "PBE0-D3(BJ)": 271.7, "r²SCAN-D4": 295.8, "ωB97M(2)": 272.0, "CCSD(T)": 274.3}, {"member": "AlH2(SH) (X = SH, sulfanyl)", "ωB97M-V": 223.3, "PBE0-D3(BJ)": 234.7, "r²SCAN-D4": 252.2, "ωB97M(2)": 225.4, "CCSD(T)": 224.8}, {"member": "AlH2(SMe) (X = SMe, methanethiolato)", "note": "The DFT code warned of the saddle in ωB97M-V (changed spin), so that method's value is less sure. Its own record has more doubts.", "ωB97M-V": 217.1, "PBE0-D3(BJ)": 229.1, "r²SCAN-D4": 246.5, "ωB97M(2)": 219.3, "CCSD(T)": 219.1}], "agreement": {"margin": 4.0, "all methods": {"on_each_member's_sign": {"agree": 33, "disagree": 0}, "on_each_pair's_order": {"agree": 476, "disagree": 3, "too_close_to_tell": 49}}, "PBE0-D3(BJ) against ωB97M-V": {"on_each_member's_sign": {"agree": 33, "disagree": 0}, "on_each_pair's_order": {"agree": 478, "disagree": 3, "too_close_to_tell": 47}, "mean_difference": 7.07, "mean_absolute_difference_as_percent_of_the_mean_size": 3.8, "mean_absolute_difference_in_changes_between_members_as_percent_of_their_mean_size": 7.0}, "r²SCAN-D4 against ωB97M-V": {"on_each_member's_sign": {"agree": 33, "disagree": 0}, "on_each_pair's_order": {"agree": 485, "disagree": 2, "too_close_to_tell": 41}, "mean_difference": 25.4, "mean_absolute_difference_as_percent_of_the_mean_size": 13.6, "mean_absolute_difference_in_changes_between_members_as_percent_of_their_mean_size": 4.0}, "ωB97M(2) against ωB97M-V": {"on_each_member's_sign": {"agree": 33, "disagree": 0}, "on_each_pair's_order": {"agree": 485, "disagree": 0, "too_close_to_tell": 43}, "mean_difference": 1.82, "mean_absolute_difference_as_percent_of_the_mean_size": 1.0, "mean_absolute_difference_in_changes_between_members_as_percent_of_their_mean_size": 1.9}, "CCSD(T) against ωB97M-V": {"on_each_member's_sign": {"agree": 33, "disagree": 0}, "on_each_pair's_order": {"agree": 483, "disagree": 1, "too_close_to_tell": 44}, "mean_difference": 1.42, "mean_absolute_difference_as_percent_of_the_mean_size": 1.3, "mean_absolute_difference_in_changes_between_members_as_percent_of_their_mean_size": 3.5}}}, {"quantity": "the saddle point's enthalpy over the separate reactants at 298 K, in kJ/mol", "methods_and_checks": ["Single points, in Gaussian bases, on PBE0-D3(BJ) structures, with shared vibrational and spin–orbit terms. CCSD(T) is in a triple-zeta basis, with MP2's correction to quadruple zeta. A member may never have been made. The check that follows covers only the members that are marked as within it. A check on 9 measured activation energies (of β-hydride elimination from alkyls of B, Al and Ga, and of the decay of SiH4, Si2H6 and GeH4) missed its marks, as only 5 gave a saddle in PBE0. With ωB97M-V added for such saddles, 9 of the same cases give one, and ωB97M-V is off by a mean of 10 kJ/mol (6.3%), and most on Si2H6, whose saddle lies under its products. Its changes between like molecules are 83% off, and too few are clear for a verdict."], "members": [{"member": "AlH3 (X = H)", "ωB97M-V": 269.9, "PBE0-D3(BJ)": 251.7, "r²SCAN-D4": 245.8, "ωB97M(2)": 282.0, "CCSD(T)": 265.7}, {"member": "AlH2Me (X = Me)", "ωB97M-V": 312.1, "PBE0-D3(BJ)": 292.1, "r²SCAN-D4": 286.1, "ωB97M(2)": 318.7, "CCSD(T)": 304.4}, {"member": "AlH2Et (X = Et)", "ωB97M-V": 251.4, "PBE0-D3(BJ)": 226.6, "r²SCAN-D4": 215.1, "ωB97M(2)": 254.9, "CCSD(T)": 244.7}, {"member": "AlH2(nPr) (X = nPr, propyl)", "ωB97M-V": 252.3, "PBE0-D3(BJ)": 227.3, "r²SCAN-D4": 215.8, "ωB97M(2)": 254.8, "CCSD(T)": 244.7}, {"member": "AlH2(iPr) (X = iPr, isopropyl)", "ωB97M-V": 240.3, "PBE0-D3(BJ)": 214.1, "r²SCAN-D4": 200.9, "ωB97M(2)": 242.0, "CCSD(T)": 231.6}, {"member": "AlH2(iBu) (X = iBu, isobutyl)", "ωB97M-V": 304.0, "PBE0-D3(BJ)": 284.6, "r²SCAN-D4": 275.5, "ωB97M(2)": 307.7, "CCSD(T)": 293.2}, {"member": "AlH2(tBu) (X = tBu, tert-butyl)", "ωB97M-V": 240.2, "PBE0-D3(BJ)": 212.4, "r²SCAN-D4": 198.8, "ωB97M(2)": 240.7, "CCSD(T)": 229.7}, {"member": "AlH2(vinyl) (X = vinyl, vinyl)", "note": "PBE0-D3(BJ) gave no saddle here that could be followed down to both sides, so for this barrier the structures and vibrations of the saddle and the reactants are ωB97M-V's.", "ωB97M-V": 278.8, "PBE0-D3(BJ)": 259.2, "r²SCAN-D4": 252.7, "ωB97M(2)": 286.0, "CCSD(T)": 278.0}, {"member": "AlH2Ph (X = Ph)", "ωB97M-V": 301.4, "PBE0-D3(BJ)": 279.2, "r²SCAN-D4": 270.6, "ωB97M(2)": 306.3, "CCSD(T)": 295.9}, {"member": "AlH2(SiH3) (X = SiH3, silyl)", "ωB97M-V": 175.3, "PBE0-D3(BJ)": 168.0, "r²SCAN-D4": 165.4, "ωB97M(2)": 183.2, "CCSD(T)": 179.3}, {"member": "AlH2(SiMe3) (X = SiMe3, trimethylsilyl)", "ωB97M-V": 155.2, "PBE0-D3(BJ)": 150.7, "r²SCAN-D4": 147.3, "ωB97M(2)": 161.7, "CCSD(T)": 159.1}, {"member": "AlH2F (X = F)", "ωB97M-V": 327.0, "PBE0-D3(BJ)": 315.6, "r²SCAN-D4": 318.6, "ωB97M(2)": 334.9, "CCSD(T)": 337.4}, {"member": "AlH2Cl (X = Cl)", "ωB97M-V": 299.9, "PBE0-D3(BJ)": 280.5, "r²SCAN-D4": 282.6, "ωB97M(2)": 306.8, "CCSD(T)": 301.3}, {"member": "AlH2Br (X = Br)", "ωB97M-V": 282.7, "PBE0-D3(BJ)": 261.9, "r²SCAN-D4": 263.6, "ωB97M(2)": 289.1, "CCSD(T)": 281.7}, {"member": "AlH2I (X = I)", "note": "PBE0-D3(BJ) gave no saddle here that could be followed down to both sides, so for this barrier the structures and vibrations of the saddle and the reactants are ωB97M-V's.", "ωB97M-V": 259.5, "PBE0-D3(BJ)": 236.3, "r²SCAN-D4": 235.1, "ωB97M(2)": 264.5, "CCSD(T)": 252.3}, {"member": "AlH2(NH2) (X = NH2, amido)", "note": "The DFT code warned of the saddle in ωB97M-V (changed spin), so that method's value is less sure. The DFT code warned of the saddle in ωB97M(2) (changed spin), so that method's value is less sure. The DFT code warned of the saddle in r²SCAN-D4 (changed spin, unstable start), so that method's value is less sure.", "ωB97M-V": 301.4, "PBE0-D3(BJ)": 283.2, "r²SCAN-D4": 281.0, "ωB97M(2)": 306.4, "CCSD(T)": 295.2}, {"member": "AlH2(NHMe) (X = NHMe, methylamido)", "note": "The DFT code warned of the saddle in ωB97M-V (changed spin), so that method's value is less sure. The DFT code warned of the saddle in ωB97M(2) (changed spin), so that method's value is less sure. The DFT code warned of the saddle in r²SCAN-D4 (changed spin, unstable start), so that method's value is less sure.", "ωB97M-V": 286.9, "PBE0-D3(BJ)": 268.2, "r²SCAN-D4": 263.7, "ωB97M(2)": 289.8, "CCSD(T)": 278.5}, {"member": "AlH2(NHtBu) (X = NHtBu, tert-butylamido)", "ωB97M-V": 286.2, "PBE0-D3(BJ)": 267.3, "r²SCAN-D4": 263.5, "ωB97M(2)": 287.5, "CCSD(T)": 276.8}, {"member": "AlH2(NMe2) (X = NMe2, dimethylamido)", "note": "The DFT code warned of the saddle in ωB97M-V (changed spin), so that method's value is less sure. The DFT code warned of the saddle in ωB97M(2) (changed spin), so that method's value is less sure. The DFT code warned of the saddle in r²SCAN-D4 (changed spin, unstable start), so that method's value is less sure.", "ωB97M-V": 286.3, "PBE0-D3(BJ)": 265.4, "r²SCAN-D4": 259.1, "ωB97M(2)": 287.4, "CCSD(T)": 274.2}, {"member": "AlH2(NEtMe) (X = NEtMe, ethylmethylamido)", "note": "The DFT code warned of the saddle in ωB97M-V (changed spin), so that method's value is less sure. The DFT code warned of the saddle in ωB97M(2) (changed spin), so that method's value is less sure. The DFT code warned of the saddle in r²SCAN-D4 (changed spin, unstable start), so that method's value is less sure.", "ωB97M-V": 285.3, "PBE0-D3(BJ)": 264.2, "r²SCAN-D4": 257.5, "ωB97M(2)": 285.9, "CCSD(T)": 272.7}, {"member": "AlH2(NEt2) (X = NEt2, diethylamido)", "note": "The DFT code warned of the saddle in ωB97M-V (changed spin), so that method's value is less sure. The DFT code warned of the saddle in ωB97M(2) (changed spin), so that method's value is less sure. The DFT code warned of the saddle in r²SCAN-D4 (changed spin, unstable start), so that method's value is less sure.", "ωB97M-V": 284.5, "PBE0-D3(BJ)": 264.3, "r²SCAN-D4": 258.2, "ωB97M(2)": 284.7, "CCSD(T)": 272.1}, {"member": "AlH2(NiPr2) (X = NiPr2, diisopropylamido)", "note": "The DFT code warned of the saddle in ωB97M-V (changed spin), so that method's value is less sure. The DFT code warned of the saddle in ωB97M(2) (changed spin), so that method's value is less sure. The DFT code warned of the saddle in r²SCAN-D4 (changed spin, unstable start), so that method's value is less sure.", "ωB97M-V": 278.0, "PBE0-D3(BJ)": 257.8, "r²SCAN-D4": 251.3, "ωB97M(2)": 277.0, "CCSD(T)": 264.9}, {"member": "AlH2(hmds) (X = hmds, bis(trimethylsilyl)amido)", "ωB97M-V": 297.5, "PBE0-D3(BJ)": 277.9, "r²SCAN-D4": 274.8, "ωB97M(2)": 298.9, "CCSD(T)": 292.4}, {"member": "AlH2(OH) (X = OH, hydroxo)", "ωB97M-V": 307.0, "PBE0-D3(BJ)": 292.5, "r²SCAN-D4": 294.0, "ωB97M(2)": 314.0, "CCSD(T)": 310.8}, {"member": "AlH2(OMe) (X = OMe, methoxo)", "ωB97M-V": 295.3, "PBE0-D3(BJ)": 280.2, "r²SCAN-D4": 279.3, "ωB97M(2)": 299.7, "CCSD(T)": 296.1}, {"member": "AlH2(OEt) (X = OEt, ethoxo)", "ωB97M-V": 296.0, "PBE0-D3(BJ)": 280.7, "r²SCAN-D4": 279.8, "ωB97M(2)": 300.1, "CCSD(T)": 296.3}, {"member": "AlH2(OiPr) (X = OiPr, isopropoxo)", "ωB97M-V": 295.7, "PBE0-D3(BJ)": 280.2, "r²SCAN-D4": 279.2, "ωB97M(2)": 299.4, "CCSD(T)": 295.6}, {"member": "AlH2(OtBu) (X = OtBu, tert-butoxo)", "ωB97M-V": 294.0, "PBE0-D3(BJ)": 278.4, "r²SCAN-D4": 276.7, "ωB97M(2)": 296.4, "CCSD(T)": 292.7}, {"member": "AlH2(OSiMe3) (X = OSiMe3, trimethylsiloxo)", "ωB97M-V": 310.8, "PBE0-D3(BJ)": 295.2, "r²SCAN-D4": 296.4, "ωB97M(2)": 315.0, "CCSD(T)": 312.9}, {"member": "AlH2(SH) (X = SH, sulfanyl)", "ωB97M-V": 284.4, "PBE0-D3(BJ)": 262.9, "r²SCAN-D4": 260.2, "ωB97M(2)": 290.4, "CCSD(T)": 277.3}, {"member": "AlH2(SMe) (X = SMe, methanethiolato)", "note": "The DFT code warned of the saddle in ωB97M-V (changed spin), so that method's value is less sure. The DFT code warned of the saddle in ωB97M(2) (changed spin), so that method's value is less sure. The DFT code warned of the saddle in r²SCAN-D4 (changed spin, unstable start), so that method's value is less sure.", "ωB97M-V": 268.9, "PBE0-D3(BJ)": 246.9, "r²SCAN-D4": 243.3, "ωB97M(2)": 272.8, "CCSD(T)": 259.1}], "agreement": {"margin": 4.0, "all methods": {"on_each_member's_sign": {"agree": 31, "disagree": 0}, "on_each_pair's_order": {"agree": 388, "disagree": 12, "too_close_to_tell": 65}}, "PBE0-D3(BJ) against ωB97M-V": {"on_each_member's_sign": {"agree": 31, "disagree": 0}, "on_each_pair's_order": {"agree": 405, "disagree": 0, "too_close_to_tell": 60}, "mean_difference": -18.8, "mean_absolute_difference_as_percent_of_the_mean_size": 6.8, "mean_absolute_difference_in_changes_between_members_as_percent_of_their_mean_size": 15.0}, "r²SCAN-D4 against ωB97M-V": {"on_each_member's_sign": {"agree": 31, "disagree": 0}, "on_each_pair's_order": {"agree": 400, "disagree": 7, "too_close_to_tell": 58}, "mean_difference": -23.1, "mean_absolute_difference_as_percent_of_the_mean_size": 8.3, "mean_absolute_difference_in_changes_between_members_as_percent_of_their_mean_size": 26.8}, "ωB97M(2) against ωB97M-V": {"on_each_member's_sign": {"agree": 31, "disagree": 0}, "on_each_pair's_order": {"agree": 407, "disagree": 1, "too_close_to_tell": 57}, "mean_difference": 4.21, "mean_absolute_difference_as_percent_of_the_mean_size": 1.5, "mean_absolute_difference_in_changes_between_members_as_percent_of_their_mean_size": 9.0}, "CCSD(T) against ωB97M-V": {"on_each_member's_sign": {"agree": 31, "disagree": 0}, "on_each_pair's_order": {"agree": 394, "disagree": 4, "too_close_to_tell": 67}, "mean_difference": -4.57, "mean_absolute_difference_as_percent_of_the_mean_size": 2.3, "mean_absolute_difference_in_changes_between_members_as_percent_of_their_mean_size": 19.1}}}]}